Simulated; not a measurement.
{"formula": "Ag7SbSe6", "space_group": "R3", "property": "electric field gradients and quadrupole couplings", "method": {"name": "r²SCAN", "program": "dft", "known_error": "In our tests on 74 crystals, 83 quadrupole couplings of various elements lay typically 10% from the measured ones, and within 25% four times in five, though small ones can be far off."}, "notes": ["The gradients are for atoms at rest. Vzz is the tensor's principal value of largest size. A coupling is the size of eQVzz/h, for the isotope's tabulated quadrupole moment Q (Stone, IAEA, INDC(NDS)-0833, 2021). A site's number counts its element's sites in the structure's order.", "Spin–orbit coupling is left out, which can move the gradients at and beside Sb. In our tests it moved some heavy elements' by next to nothing, and Bi's in Bi₂Se₃ by over half.", "The remaining notes are on the crystal's structure and ground state.", "r²SCAN puts Cu's and Ag's filled d levels too high, so such a compound's gap is typically 0.6 to 1.1 eV too narrow, and can close."], "caution": "Some of these results are doubtful; see the notes after them.", "values": {"sites": {"Ag1": {"Vzz_1e21_V_per_m2": -0.02}, "Ag2": {"Vzz_1e21_V_per_m2": 3.53, "asymmetry": 0.7}, "Ag3": {"Vzz_1e21_V_per_m2": 4.07, "asymmetry": 0.09}, "Sb": {"Vzz_1e21_V_per_m2": -0.9, "asymmetry": 0.0, "Vzz_axis": "along c", "isotope": "121Sb", "quadrupole_coupling_size_MHz": 11.8, "highest_NQR_line_MHz": 3.54}, "Se1": {"Vzz_1e21_V_per_m2": -19.7, "asymmetry": 0.95}, "Se2": {"Vzz_1e21_V_per_m2": 19.0, "asymmetry": 0.69}}}, "structure": {"cell": {"a": 7.367, "c": 20.168}, "sites": [["Ag", "3a", 0, 0, 0], ["Ag", "9b", 0.0027, 0.2387, 0.8851], ["Ag", "9b", 0.1019, 0.6718, 0.1258], ["Sb", "3a", 0, 0, 0.6697], ["Se", "9b", 0.0016, 0.6047, 0.9267], ["Se", "9b", 0.0636, 0.3306, 0.7478]], "relaxed_in": "r²SCAN", "starting_structure": "a calculated one from the Alexandria database"}, "ground_state": {"method": "r²SCAN", "program": "dft", "energy_above_hull_meV_per_atom": 57, "magnetic_order": "none"}, "notes_on_the_results": {"notes": ["By Löwdin's projections, Sb's p orbital along the axis of Vzz holds 0.85 electrons, and the two across it 0.84 each on average. These counts move charge from anions to cations, so they compare only between sites with like neighbours, and to about 0.03 electron. In our tests an imbalance of under 0.2 electron followed the gradient poorly.", "At Ag1, Ag2, Ag3, Se1 and Se2, a coarser mesh of k-points may change the gradient by up to a quarter, or by 0.04 × 10²¹ V/m² where it is small.", "At Ag1 the asymmetry comes out as 0.00. Only Vzz is given as a value, and it shows only that the gradient is near zero, since in a metal so small a one may be mostly the k-mesh's noise.", "Where the asymmetry is near 1, Vzz's sign and axis say little."]}, "run_times": {"this_property": ["r²SCAN single point with electric field gradients, 2 runs (14 atoms): 26 s (324 k-points) and 47 s (9×9×9 k-mesh) on 16 vCPUs (AMD EPYC).", "r²SCAN single point (14 atoms, 324 k-points): 25 s on 16 vCPUs (AMD EPYC).", "Together these used 26 vCPU-minutes."]}}